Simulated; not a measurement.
{"formula": "RbNaVI6", "space_group": "P312", "property": "magnetic ground state among collinear orders", "method": {"name": "r²SCAN+U+rVV10 (U = 1 eV on V)", "program": "dft", "known_error": "On oxides and halides with a U in our tests, it told rightly whether a magnet has a net moment or is an antiferromagnet in 158 of 184, missed measured ordered moments by 0.3 μB on average, and gave an order to 10 of 11 that really have none. Its competing phases and elements may have used any of our builds. Put on one zero, their energies agreed within 0.13 meV per atom in nine of ten, but about one magnetic run in fifty ended in another state."}, "notes": ["The moments are spins alone, and a site's is that within a sphere whose radius is about 0.4 of its atom's shortest bond.", "The values with spin–orbit coupling rest on a further run, with no atom moved and the spins started along c. All the others leave it out.", "The ground state's band edges weren't searched for again with spin–orbit coupling, so its gap with that may be too wide. The ground state's two gaps alone don't show whether spin–orbit coupling has inverted the bands.", "In our tests on five chlorides and bromides, the gap in r²SCAN with a U was up to 1.5 eV too narrow.", "With spin–orbit coupling a gap in r²SCAN+U+rVV10 is usually too narrow, unless the bands are inverted, so it needn't be nearer the real one than the gap without."], "caution": "Some of these results are doubtful; see the notes after them.", "values": {"magnetic_order": "antiferromagnetic", "kind_of_order_is_decided_in_this_method": true, "net_moment_μB_per_formula_unit": 0.0, "site_moments_μB": {"V": [1.44, -1.44], "I": [0.05, -0.05]}, "with_spin_orbit": {"sizes_of_spin_moments_μB": {"V": 1.56}}, "without_it_on_the_same_k_points": {"sizes_of_spin_moments_μB": {"V": 1.44}}, "list_of_orders": [{"order": "the ground state's order (spins opposed in all of the V–V pairs at 7.27 Å and none at 7.77 Å)", "energy_meV_per_magnetic_atom": -1.8}, {"order": "parallel spins", "energy_meV_per_magnetic_atom": 0}, {"order": "spins opposed in all of the V–V pairs at 7.27 Å and 2/3 at 7.77 Å", "energy_meV_per_magnetic_atom": 0.2}, {"order": "spins opposed in none of the V–V pairs at 7.27 Å and 2/3 at 7.77 Å", "energy_meV_per_magnetic_atom": 1.2}]}, "structure": {"cell": {"a": 7.772, "c": 7.269}, "sites": [["Rb", "1a", 0, 0, 0], ["Na", "1d", "1/3", "2/3", 0.5], ["V", "1f", "2/3", "1/3", 0.5], ["I", "6l", 0.3956, 0.0366, 0.7221]], "relaxed_in": "r²SCAN+U+rVV10 (U = 1 eV on V)", "starting_structure": "a calculated one from the Alexandria database"}, "ground_state": {"method": "r²SCAN+U+rVV10", "program": "dft", "energy_above_hull_meV_per_atom": 165}, "notes_on_the_results": {"notes": ["By their coarse meshes of k-points, the list's energies can be several meV off.", "Spins are opposed in all of the V–V pairs at 7.27 Å and in none at 7.77 Å. The spins form alternating (001) layers, 7.3 Å apart. With its spins parallel, the net moment is 1.00 μB per formula unit, which counts the spin outside the spheres too.", "This is the lowest state found from five collinear starts. The list's distances and energies, per V, are from rougher runs with fewer k-points, on the structure relaxed from parallel spins. With the full k-points, and relaxed only where that promised a gain, this state lies 1.8 meV per V below parallel spins. Relaxing this order promised next to no gain, so its structure is the one to which the parallel start relaxed. The list leaves out the state without moments, which lies at +855.", "The electrons with a U may settle in several states, and this is the lowest that a search found in this cell."]}}